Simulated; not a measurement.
{"formula": "Cs2MnNp2S6", "space_group": "C2/m", "property": "magnetic ground state among collinear orders", "method": {"name": "r²SCAN+rVV10", "program": "dft", "known_error": "On compounds of Ce, Yb and the actinides in our tests, it told rightly whether a magnet has a net moment or is an antiferromagnet in 29 of 41, and gave moments to 30 of 43 that have no magnetic order."}, "notes": ["The moments are spins alone, and a site's is that within a sphere whose radius is about 0.4 of its atom's shortest bond.", "A label such as S2 counts that element's sites, in the structure's order.", "The values with spin–orbit coupling rest on a further run, with no atom moved and the spins started along c. All the others leave it out. A small change in an actinide's spin doesn't show that the coupling matters little.", "A partly filled 5f shell has several states in r²SCAN, and a calculation can end in one that is up to 0.1 eV per atom above the lowest, with another gap and another ranking of the magnetic orders.", "The moments on neptunium are the spins alone, without the orbital moment, which opposes the spin and is usually as large or larger. The real moments on neptunium, and their order, may be quite different, or they may vanish.", "The fillings of the 5f orbitals in these states weren't compared, so some of the difference between them may not be a coupling of the spins.", "r²SCAN puts the filled 5f levels of neptunium too high and the empty ones too low, so the real gap may be much wider than r²SCAN's."], "caution": "Some of these results are doubtful; see the notes after them.", "structure": {"cell": {"a": 6.829, "b": 11.789, "c": 8.464, "beta": 105.22}, "sites": [["Cs", "4g", 0, 0.1648, 0], ["Mn", "2c", 0, 0, 0.5], ["Np", "4h", 0, 0.3335, 0.5], ["S", "4i", 0.2698, 0, 0.325], ["S", "8j", 0.2231, 0.165, 0.6765]], "relaxed_in": "r²SCAN+rVV10", "starting_structure": "a calculated one from the Alexandria database"}, "values": {"magnetic_order": "antiferromagnetic", "kind_of_order_is_decided_in_this_method": true, "net_moment_μB_per_formula_unit": 0.0, "site_moments_μB": {"Mn": [4.4, -4.4], "Np": [2.92, -2.92], "S2": [0.08, -0.08, 0.02, -0.02]}, "with_spin_orbit": {"sizes_of_spin_moments_μB": {"Mn": 4.4, "Np": 2.75}}, "without_it_on_the_same_k_points": {"sizes_of_spin_moments_μB": {"Mn": 4.4, "Np": 2.92}}, "list_of_orders": [{"order": "the ground state's order (spins opposed in all of the Mn–Np pairs at 3.91 Å, 2/3 of the Np–Np pairs at 3.92 Å, half of the Mn–Np pairs at 3.93 Å and all of the Mn–Mn pairs at 8.47 Å)", "energy_meV_per_magnetic_atom": -102}, {"order": "spins opposed in all of the Mn–Np pairs at 3.91 Å, 2/3 of the Np–Np pairs at 3.92 Å, half of the Mn–Np pairs at 3.93 Å and none of the Mn–Mn pairs at 8.47 Å", "energy_meV_per_magnetic_atom": -102}, {"order": "spins opposed in none of the Mn–Np pairs at 3.91 Å, 2/3 of the Np–Np pairs at 3.92 Å, half of the Mn–Np pairs at 3.93 Å and none of the Mn–Mn pairs at 8.47 Å", "energy_meV_per_magnetic_atom": -97}, {"order": "parallel spins", "energy_meV_per_magnetic_atom": 0}, {"order": "Mn opposed to Np (spins opposed in all of the Mn–Np pairs at 3.91 Å, none of the Np–Np pairs at 3.92 Å, all of the Mn–Np pairs at 3.93 Å and none of the Mn–Mn pairs at 8.47 Å)", "energy_meV_per_magnetic_atom": 34}]}, "ground_state": {"method": "r²SCAN+rVV10", "program": "dft", "energy_above_hull_meV_per_atom": 21}, "notes_on_the_results": {"notes": ["By their coarse meshes of k-points, the list's energies can be several meV off.", "Spins are opposed in 2/3 of the Mn–Np pairs at 3.94 Å and in 2/3 of the Np–Np pairs at 3.94 Å. The spins form alternating (1 1 −1) layers, 1.8 Å apart.", "This is the lowest state found from 13 collinear starts. The list's distances and energies, per Mn or Np atom, are from rougher runs with fewer k-points, on the structure relaxed from parallel spins. With the two compared states relaxed and with the full k-points, this state lies 103 meV per Mn or Np atom below parallel spins. The list leaves out further states, from −97 up. In the list, the states at 0 and +34 are metals."]}}